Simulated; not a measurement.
{"formula": "Ni4Pt5", "space_group": "P1", "property": "magnetic moments under pressure", "method": {"name": "r²SCAN, from cells of slightly less and more volume with the shape and atoms relaxed, at 0 K", "program": "dft", "known_error": "In our tests of r²SCAN on three strongly magnetic metals, the net moment's fall with pressure was within 12% of the measured one in two of them, but three times too small in YFe₂, and in 29 crystals whose d ln m/d ln V was 1 or more, another meta-GGA found no magnetic order in half, and typically differed by a factor of two in the rest."}, "notes": ["The values leave out spin–orbit coupling.", "The remaining notes are on the crystal's structure and ground state.", "r²SCAN can give a metal moments that are too large, or that the real one lacks, and can choose the wrong order."], "structure": {"cell": {"a": 4.649, "b": 4.634, "c": 5.968, "alpha": 83.37, "beta": 74.97, "gamma": 80.35}, "sites": [["Ni", "1a", 0, 0, 0], ["Ni", "1a", 0.1154, 0.2177, 0.569], ["Ni", "1a", 0.5708, 0.1072, 0.7828], ["Ni", "1a", 0.7875, 0.5376, 0.8914], ["Pt", "1a", 0.2304, 0.4307, 0.1026], ["Pt", "1a", 0.3329, 0.678, 0.6817], ["Pt", "1a", 0.4563, 0.8808, 0.216], ["Pt", "1a", 0.6771, 0.3212, 0.3374], ["Pt", "1a", 0.8941, 0.7697, 0.4661]], "relaxed_in": "r²SCAN", "starting_structure": "a calculated one from the Alexandria database"}, "values": {"log_moment_slope_with_log_volume": 0.71, "hydrostatic_bulk_modulus_GPa": 221}, "ground_state": {"method": "r²SCAN", "program": "dft", "energy_above_hull_meV_per_atom": 55, "magnetic_order": "ferromagnetic"}, "notes_on_the_results": {"notes": ["With 2% less and more volume (steps of 0.02 in ln V), and the shape and atoms relaxed, in the same magnetic order, the pressure changes by +4.65 and −4.18 GPa, which is a bulk modulus of 221 GPa. Each 1% of volume changes a by 0.33%, b by 0.30% and c by 0.39%, and the angles too.", "The integral of the spin density's size, which is 0.69 μB per atom, changes by −1.48% when squeezed and by +1.37% when stretched, so d ln m/d ln V is 0.71. The net moment changes by −0.069 and +0.063 μB per formula unit.", "The remaining notes are on the crystal's structure and ground state.", "Another structure of this formula, one from Alexandria in space group C2/m, lies 16 meV per atom below the crystal."]}, "run_times": {"this_property": ["r²SCAN relaxation in a fixed cell, 9 runs (9 atoms, 792 k-points, spin-polarised): from 57 s (1 step) to 7.9 min (4 steps) on 16 vCPUs, summing to 45 min."]}}